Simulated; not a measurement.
{"formula": "Sb2Se3", "space_group": "C2/m", "property": "point defect", "of": {"defect": "Mg on Sb's site", "site": ["Sb", "4i", 0.3044, 0, 0.8632]}, "method": {"name": "r²SCAN+rVV10 supercell at one k-point, searched from several starting structures in PBEsol, corrected for its size, and set against HSE06's band edges", "program": "VASP 6.6.1, with our DFT code for the band edges and the permittivity, and pydefect 0.10.1 for the correction", "known_error": "Twenty-four acceptors' levels were 0.26 eV from measured ones on average, and mostly too deep; formation energies were 0.5 eV off for Schottky and Frenkel pairs, nearly all in halides, and a like calculation of neutral oxygen vacancies was 0.8 eV off."}, "notes": ["Only the nearest neighbours are listed, so longer bonds may be left out.", "The remaining notes are on the crystal's structure and ground state.", "Without spin–orbit coupling, a narrow gap in r²SCAN+rVV10 of a compound of Sb, Te, Hg or Tl can be too wide as well as too narrow."], "caution": "Some of these results are doubtful; see the notes after them.", "structure": {"cell": {"a": 14.096, "b": 4, "c": 9.913, "beta": 96.68}, "sites": [["Sb", "4i", 0.1142, 0, 0.4524], ["Sb", "4i", 0.3044, 0, 0.8632], ["Se", "4i", 0.1245, 0, 0.9616], ["Se", "4i", 0.2761, 0, 0.3452], ["Se", "4i", 0.4689, 0, 0.7088]], "relaxed_in": "r²SCAN+rVV10", "starting_structure": "a guess, made by putting other elements into another crystal's structure, and relaxing or resizing it with learned potentials"}, "values": {"host_band_gap_eV": 0.83, "stable_charges": [0, -1], "transition_levels": [{"charges": "0/-1", "above_valence_band_eV": 0.0, "below_conduction_band_eV": 0.83, "kind": "shallow acceptor"}], "formation_energy_with_fermi_level_at_valence_band_top_eV": {"+1": 0.81, "0": 0.17, "-1": 0.17}, "formation_energy_with_fermi_level_in_mid_gap_eV": -0.24, "growth_for_these_energies": {"favours_the_defect": "most", "chemical_potentials_from_elements_at_0_K_eV": {"Mg": -2.87, "Sb": -0.55}, "in_equilibrium_with": ["solid SbSe₂ (structure by analogy)", "solid MgSb₂Se₄ (structure by analogy)"]}}, "ground_state": {"method": "r²SCAN+rVV10", "program": "our DFT code", "energy_above_hull_meV_per_atom": 16, "magnetic_order": "none"}, "notes_on_the_results": {"notes": ["Charges from +1 to −1 were calculated, in a supercell of 50 atoms whose images lie 9.9 Å apart. There, at one mean-value k-point, away from Γ, VASP relaxed ten defect structures with PBEsol, and then, with r²SCAN+rVV10, the best at each charge that the defect held. A relaxation stops, often at its first step in the second functional, once it is predicted to gain under 4 meV more in the first or 8 meV in the second, and that gain is counted. One that runs out of steps may have up to 50 meV left. The size correction (after Kumagai and Oba) uses a static permittivity of 19 to 121 by axis. Of two sites it is on the one that is lowest at a charge of −1, by 0.39 eV in PBEsol. Its other charges were started only there, and on another site its levels may differ.", "Aligned by the mean electrostatic potential, HSE06's valence-band top lies 0.13 eV below r²SCAN+rVV10's, and its conduction-band bottom 0.11 eV above r²SCAN+rVV10's, whose gap is 0.59 eV with the supercell's settings. These values leave out spin–orbit coupling, which narrows the ground state's gap by 0.07 eV. Unless it is said below, a deep level stays put while those edges move, so its depth changes by that edge's shift.", "The level (0/−1) is shallow: no deeper state of its hole was found by a search that began in PBEsol, and a hydrogen-like model with a calculated band mass of 0.4 free-electron masses binds it by under 0.01 eV. No positive state was found to be stable in the gap (though the crossing (+1/−1) lies only 0.32 eV inside the valence band).", "At a charge of −1, it has 6 Se at 2.68 to 2.85 Å, where Sb had 6 Se at 2.76 to 3.00 Å.", "At a charge of +1 it or the atoms near it can rearrange, but the best such structure that was found misses being stable by 0.64 eV where it comes nearest: it has 6 Se at 2.67 to 2.77 Å, where Sb had 6 Se at 2.76 to 3.00 Å, and lies 0.5 Å off the site, and 2 Se atoms have moved 0.8 Å towards the defect's site, and two Se have formed a bond of 2.46 Å.", "With the Fermi level less than 0.66 eV below the conduction-band bottom its energy is below zero, so it would form until it had pushed the Fermi level back.", "The remaining notes are on the crystal's structure and ground state.", "The crystal lies 16 meV per atom above another structure of this formula, a measured one (COD 1537807) in space group Pnma, whose strongest bonds, judged by their lengths, form chains."]}, "run_times": {"this_property": ["Our DFT code, r²SCAN single point, 2 runs (10 atoms): 9 s (40 k-points) and 14 s (144 k-points) on 4 vCPUs (AMD EPYC).", "Our DFT code, r²SCAN single point with band energies (10 atoms, 96 k-points, bands at 141 k-points): 16 s on 16 vCPUs (AMD EPYC).", "Our DFT code, r²SCAN single point with band energies, 4 runs (10 atoms): from 12 s (96 k-points, bands at 10 k-points) to 18 s (96 k-points, bands at 39 k-points) on 4 vCPUs (AMD EPYC), summing to 61 s.", "Our DFT code, HSE06 single point with band energies (10 atoms, 60 k-points, bands at 7 k-points): 3.3 min on 16 vCPUs (AMD EPYC).", "Our DFT code, r²SCAN DFPT Γ-point phonons, permittivity and Born charges with their ground state (10 atoms, 144 k-points, further k-points of its own for the field's response): 2.8 min on 16 vCPUs (AMD EPYC).", "pydefect, finite-size charge corrections, 9 runs: 2 to 3 s each on 4 vCPUs (Intel Xeon), summing to 20 s.", "Its runs, timed or not, include those on the perfect crystal, and any on an element, but not those behind its hull of competing phases."]}}